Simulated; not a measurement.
{"molecule": "CrO2(NH2)2", "what": "The cross section and rate for the ionisation of diamidodioxochromium by electrons, with its polarisability, in the gas", "formula": "H4CrN2O2", "ligands": {"NH2": "amido"}, "about": "Each species is calculated as one molecule in vacuum, in its lowest form found. Molecules are chosen to fill series, and some have never been made.", "series": ["The ions of MO2(NH2)2, in the gas", "The ions of CrO2X2, in the gas"], "method": {"structure": "The lowest form found of the neutral, a singlet, from starts that the learned potential OrbMol-v2 proposed. It was relaxed in ωB97X-D3(BJ), in PySCF.", "cross_section": "The binary-encounter-Bethe (BEB) model of Kim and Rudd (Phys. Rev. A 50, 3954), a formula with no fitted constant, on the binding and kinetic energies of Hartree–Fock orbitals from PySCF 2.15.1. Those are in def2-TZVP. The level with the largest share (100%) of the orbital that ωB97X-D3(BJ)'s ion lacks is moved to ωB97M-V's vertical ionisation energy, as is any that lies above that, and the others keep Hartree–Fock's energies, which are often too deep. The rates depend strongly on those levels, so they're rougher than the peak. It's the total over all the ions that a collision gives, but leaves out excitation followed by autoionisation. Orbitals of like energies are listed together. Atoms beyond Ne have that basis uncontracted, and SBKJC core potentials, after Huo and Kim (Chem. Phys. Lett. 319, 576). Ionisation from those cores is left out.", "on_G₀W₀'s_levels": "The same sum, on ωB97X-D3(BJ)'s orbitals in that basis, with their binding energies from PySCF's G₀W₀ (density-fitted, by analytic continuation), and with no level moved. Each estimates a band of the photoelectron spectrum, without spin–orbit coupling, though beyond about 20 eV a real band often breaks up into satellites. Levels that DFT puts deeper than 40 eV only keep DFT's energies, and are marked so. A level's make-up is Löwdin's, in the free atoms' orbitals.", "dipole_and_polarisability": "ωB97M-V without its VV10 term, in PySCF, with all electrons in x2c-TZVPPall and diffuse functions. The polarisability is the electronic part alone, from the dipole in small static fields."}, "checks_against_measurements": ["On 1 measured peak cross section of a transition metal's compound, BEB on Hartree–Fock's levels is off by 0.30 Å² (2.0%), but that is too few to judge. BEB on G₀W₀'s levels is off by 9.7%.", "The rates, and the cross sections away from the peak, aren't checked.", "On 23 measured first photoelectron bands of transition metals' compounds (mostly closed shells), G₀W₀ is off by a mean of 0.25 eV (2.6%) and at most 0.7 eV, which passes the limit of 5% that was set beforehand. Their deeper levels aren't checked.", "On 16 measured polarisabilities (of hydrides, halides, three metallocenes and OsO4), ωB97M-V is off by a mean of 0.31 Å³ (3.6%), which passes the limit of 6% that was set beforehand, as do its trends. It had no case like this one, so this counts as unchecked."], "doubts": ["Some of these results are doubtful; see the notes after them."], "vertical_ionisation_energy_eV": {"ωB97M-V": 9.39, "PBE0-D3(BJ)": 9.25, "r²SCAN-D4": 9.19, "B2GP-PLYP-D3(BJ)": 11.62, "CCSD(T)": 9.51}, "Hartree–Fock_orbitals_[binding_eV,kinetic_eV,electrons]": [[10.7, 46.5, 2, "moved to the ionisation energy"], [12.8, 47.6, 2], [13.4, 64.8, 2], [14.0, 53.3, 2], [15.0, 68.5, 4], [16.0, 53.1, 2], [16.7, 69.3, 2], [16.8, 88.8, 2], [17.5, 77.8, 2], [18.8, 39.8, 4], [31.0, 52.3, 4], [34.7, 86.0, 4], [68.0, 85.1, 6], [103.5, 46.9, 2], [423.8, 601.9, 4], [561.0, 794.7, 4]], "BEB_cross_section_Å²": {"10 eV": 0.0721, "12 eV": 0.322, "15 eV": 0.897, "20 eV": 2.7, "30 eV": 5.87, "50 eV": 8.98, "70 eV": 10.0, "100 eV": 10.3, "200 eV": 8.86, "500 eV": 5.58, "1000 eV": 3.48}, "its_peak": {"eV": 93, "Å²": 10.3}, "BEB_rate_coefficient_for_Maxwellian_electrons_m³_per_s": {"kT = 2 eV": {"value": 1.8e-16, "with_the_methods'_highest_and_lowest_ionisation_energies": [7.4e-17, 2e-16]}, "kT = 3 eV": {"value": 1.4e-15, "with_the_methods'_highest_and_lowest_ionisation_energies": [8.8e-16, 1.5e-15]}, "kT = 5 eV": {"value": 1e-14, "with_the_methods'_highest_and_lowest_ionisation_energies": [7.8e-15, 1e-14]}, "kT = 10 eV": {"value": 5.9e-14, "with_the_methods'_highest_and_lowest_ionisation_energies": [5.1e-14, 5.9e-14]}}, "on_G₀W₀'s_levels": {"G₀W₀_levels_[binding_eV,kinetic_eV,electrons,make-up]": [[9.5, 47.9, 2, "93% N 2p"], [11.3, 52.0, 2, "56% N 2p, 35% O 2p"], [11.4, 66.7, 2, "96% O 2p"], [12.5, 55.4, 2, "68% O 2p, 26% N 2p"], [13.3, 74.9, 4, "54% O 2p, 26% Cr 3d"], [13.9, 59.1, 2, "48% N 2p, 26% O 2p"], [14.1, 92.6, 2, "57% O 2p, 28% Cr 3d"], [14.5, 75.1, 2, "44% N 2p, 37% Cr 3d"], [14.8, 80.9, 2, "39% O 2p, 37% Cr 3d"], [17.2, 40.1, 4, "60% N 2p, 27% H 1s"], [26.6, 53.3, 4, "62% N 2s, 29% H 1s"], [28.5, 87.6, 4, "84% O 2s"], [57.1, 83.6, 6, "97% Cr 3p", "DFT's"], [87.1, 45.9, 2, "95% Cr 3s", "DFT's"], [392.4, 601.4, 4, "100% N 1s", "DFT's"], [524.0, 793.9, 4, "100% O 1s", "DFT's"]], "BEB_cross_section_Å²": {"10 eV": 0.0539, "12 eV": 0.378, "15 eV": 1.48, "20 eV": 3.94, "30 eV": 7.53, "50 eV": 10.9, "70 eV": 12.0, "100 eV": 12.2, "200 eV": 10.4, "500 eV": 6.48, "1000 eV": 4.03}, "its_peak": {"eV": 89, "Å²": 12.2}, "BEB_rate_coefficient_for_Maxwellian_electrons_m³_per_s": {"kT = 2 eV": 2.4e-16, "kT = 3 eV": 2.1e-15, "kT = 5 eV": 1.4e-14, "kT = 10 eV": 7.6e-14}, "agreement": "Its first level, at 9.52 eV, is 1% above ωB97M-V's vertical ionisation energy. Its peak is 19% above that on Hartree–Fock's levels, and its rate at kT = 3 eV is 42% above theirs."}, "in_ωB97M-V": {"dipole_moment_D": 2.5, "mean_polarisability_Å³": 9.16}, "atoms_in_ωB97X-D3(BJ)_Å": "Cr 0.000 0.000 0.000; O 0.161 -0.862 1.273; O -1.359 0.728 -0.108; N 1.295 1.257 0.008; H 1.092 2.211 -0.245; H 2.093 1.174 0.619; N 0.165 -1.096 -1.425; H 0.515 -2.035 -1.314; H -0.433 -0.992 -2.230", "notes_on_the_results": {"doubts": ["The double hybrid lies 2.23 eV outside the other functionals' range for the vertical ionisation energy. Either side may be wrong, as where one determinant describes a species badly.", "CrO2(NH2)2 keeps 1 imaginary mode, of up to 63i cm⁻¹, which pushing the atoms that way didn't remove.", "In ωB97M-V, CrO2(NH2)2⁺ at the neutral's structure is a mixture of spins (⟨S²⟩ is 0.93, against 0.75 for a pure doublet), and no energy is corrected for that."]}, "run_times": ["ωB97X-D3(BJ) relaxations of a neutral species, with its vibrations, and its single points in four functionals and with spin–orbit coupling, and its ions at that structure, its Hartree–Fock orbitals and its dipole in small fields, in PySCF (9 atoms): 1,398 s on 4 vCPUs (AMD EPYC).", "ωB97X-D3(BJ) single points of a neutral and its cation, with the neutral's Hartree–Fock orbitals and G0W0 levels, in PySCF (9 atoms): 71 s on 4 vCPUs (AMD EPYC)."]}